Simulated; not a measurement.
{"fragment": "MoO2", "formula": "MoO2", "face": "tetragonal MoSi₂(110)", "about": "Part of a network of reactions for the thermal atomic layer deposition of MoSi2 on itself. The slab was cut from the crystal at rev-vdW-DF2's lattice (a = 3.215, c = 7.867 Å), and is 6.8 Å thick, with its lowest 50% of atoms held and Mo and Si outermost. In rev-vdW-DF2 its surface energy is 8% above that of the lowest face that was tried, (112), at chemical potentials midway between those of the film's equilibria with its two neighbouring solids. In rev-vdW-DF2's tests of this slab with Cl, CO and an adatom, a finer k-mesh than the energies' moved an energy of adsorption by up to 0.005 eV (0.2%), a wider cell (where the site was the same) by 0.007 eV (0.3%), and more held layers by 0.04 eV (2.1%), where the percentages are of those energies' mean size. The film is taken to be this form of the crystal, though it may grow in another, or be amorphous.", "method": "Plane-wave PAW DFT. rev-vdW-DF2 made the structures and vibrations, from starts that learned potentials proposed, and r²SCAN+rVV10, optB88-vdW and RPBE are single points on those structures. optB88-vdW is close kin to rev-vdW-DF2, so their agreement shows little, and RPBE has no dispersion, so it binds large fragments too weakly. A star marks what is adsorbed. Each fragment is alone in its cell on a clean face, where a film that grows is crowded and rough. Energies are electronic, with no zero-point energy unless they say so. The slab is Mo28Si56, with its lowest 42 atoms held, in a cell of 1.25 nm² by 22.5 Å, with a dipole correction. Its k-mesh is 2×2 shifted for structures and 3×3 for energies, which are extrapolated from a Gaussian smearing of 0.2 eV. Each energy had a search for lower electronic states. rev-vdW-DF2's also tested for a magnet, and the other methods have spin only where it found one. Free molecules and solids were relaxed in rev-vdW-DF2 too, in cells and meshes of their own, and each method has one cutoff for them and the slab. Atoms count as bonded within 1.22 times the sum of their covalent radii plus 0.1 Å, and hollows of different stacking aren't told apart. Wavenumbers are with the slab held still, so by the reduced mass the stretch of a bond to one of its atoms is too low, by up to about half where that atom is much the lighter.", "search": "The learned potential PET-MAD relaxed 112 starts, which were made by docking it at random sites. It then tried 64 changes to the lowest. Another learned potential relaxed 144 more starts. DFT relaxed 4 of the proposed structures.", "known_errors": ["Against 9 binding energies of H, O and small molecules on Ru, Rh and Ir, derived from measurements, the mean absolute error was 0.33 eV (29% of the mean size) in rev-vdW-DF2, 0.49 (43%) in r²SCAN+rVV10, 0.33 (29%) in optB88-vdW and 0.29 (25%) in RPBE. In rev-vdW-DF2, all of them were too strong. RPBE's error is mostly that of NH₃ and two alkanes, which it binds too weakly or not at all. In rev-vdW-DF2, 7 differences between them of over 0.2 eV (0.61 on average) were 25% off, and 100% had the right sign. So rev-vdW-DF2 missed our pass mark (0.2 eV and 25%, with differences under 50% off and 85% right in sign). Trends between faces are barely tested. No measured case had a halogen, a precursor or a large ligand, or was on Mo or a compound.", "In all 26 whole reactions that were checked against tabulated enthalpies (of metal halides, carbonyls and RuO₄), all four methods put the way from the gaseous precursor to the film too far uphill, by a mean 1.6 to 1.9 eV a molecule (47% to 57% of the mean size). Their spread doesn't show this error, and how it's shared among the steps is unknown.", "A random 75 early fragments were searched again, about three times as hard and from another seed. In rev-vdW-DF2 that found a state over 0.1 eV lower (3% of a mean formation energy) in 6 of them, by at most 0.8 eV. The larger ones among them had had about 50 to 65 starts on PET-MAD, where later ones have 112."], "adsorption_energy_eV": {"reaction": "MoO2(g) → MoO2*", "unpaired_electrons_in_the_gas": 2, "rev-vdW-DF2": -5.49, "r²SCAN+rVV10": -5.56, "optB88-vdW": -5.44, "RPBE": -4.22, "range": "1.34 eV, 26% of their mean size (0.12 eV without RPBE)", "signs": "agree"}, "formation_energy_eV": {"reaction": "Mo(solid) + 2 H2O(g) → MoO2* + 2 H2(g)", "rev-vdW-DF2": -1.22, "r²SCAN+rVV10": -1.12, "optB88-vdW": -1.46, "RPBE": -0.63, "range": "0.83 eV, 75% of their mean size (0.34 eV without RPBE)", "signs": "agree"}, "desorption": {"about": "Whole, by detailed balance with an ideal gas, assuming that every collision sticks with no barrier, on 15 sites a nm². It may react sooner. The adsorbate's atoms vibrate harmonically on a rigid slab, with imaginary modes and those under 50 cm⁻¹ raised to that, which understates the entropy of what is loosely bound.", "°C": [200, 300, 400], "rev-vdW-DF2_zero_point_change_on_adsorbing_eV": 0.04, "free_energy_of_adsorption_at_10_Pa_eV": {"rev-vdW-DF2": [-4.08, -3.8, -3.52], "r²SCAN+rVV10": [-4.15, -3.87, -3.59], "optB88-vdW": [-4.03, -3.75, -3.47], "RPBE": [-2.8, -2.52, -2.24]}, "log10_rate_constant_per_s": {"rev-vdW-DF2": [-39.6, -29.6, -22.5], "r²SCAN+rVV10": [-40.3, -30.2, -23.1], "optB88-vdW": [-39.1, -29.1, -22.2], "RPBE": [-26.0, -18.4, -13.0], "range": [14.3, 11.8, 10.1], "range_without_RPBE": [1.2, 1.1, 0.9]}}, "in_rev-vdW-DF2": {"bonded": "Mo to 2 Mo and 2 Si; O to 1 Mo (×2)", "bonds_to_the_slab_Å": {"Mo1–Si(s)": [2.36, 2.36], "Mo1–Mo(s)": [2.83, 2.83], "O2–Mo(s)": [2.04], "O3–Mo(s)": [2.04]}, "own_bonds_Å": {"Mo1–O2": 1.88, "Mo1–O3": 1.88}, "bader_charge_e": -1.07, "bader_charges_e": {"Mo1": 0.94, "O2": -1.01, "O3": -1.01}, "work_function_eV": {"clean": 4.45, "with_it": 4.73}, "d_band_centre_of_the_bonded_atoms_when_clean_eV": -0.11, "largest_move_of_a_slab_atom_Å": 0.2, "wavenumbers_cm-1": "56 147 161 175 244 348 396 636 670", "poses_and_their_eV_above_it_on_the_structures_mesh": [["Mo to 2 Mo and 2 Si; O to 1 Mo (×2)", 0.0], ["Mo to 2 Mo and 2 Si; O to 1 Mo; O to 1 Mo and 1 Si", 0.25]], "structure_Å": "Mo1 0.00 0.00 1.78; O2 1.75 0.62 2.07; O3 -1.75 -0.61 2.07; Si(s) -0.47 1.45 -0.03; Si(s) 0.46 -1.45 -0.03; Mo(s) -2.13 -0.78 0.08; Mo(s) 2.13 0.78 0.08"}, "run_times": ["a search for a fragment's poses with the learned potential PET-MAD (87 atoms): 370 s on 16 vCPUs (Intel Xeon).", "relaxations with a learned potential, and not DFT (87 atoms): 17 s on one shared H100.", "rev-vdW-DF2 relaxation of a slab, 5 runs (84 to 87 atoms): 23 to 218 s each on 16 vCPUs (AMD EPYC, Intel Xeon).", "rev-vdW-DF2 single point on a slab, with a search for lower electronic states, 3 runs (84 to 87 atoms): 35 to 324 s each on 16 vCPUs (AMD EPYC, Intel Xeon).", "r²SCAN+rVV10 single point on a slab, with a search for lower electronic states, 2 runs (84 to 87 atoms): 111 to 251 s each on 16 vCPUs (AMD EPYC, Intel Xeon).", "optB88-vdW single point on a slab, with a search for lower electronic states, 2 runs (84 to 87 atoms): 33 to 63 s each on 16 vCPUs (AMD EPYC, Intel Xeon).", "RPBE single point on a slab, with a search for lower electronic states, 2 runs (84 to 87 atoms): 40 to 101 s each on 16 vCPUs (Intel Xeon).", "rev-vdW-DF2 force constants of an adsorbate by finite differences in the DFT code (87 atoms): 204 s on 16 vCPUs (AMD EPYC)."]}